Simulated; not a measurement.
{"formula": "LaRh3B", "space_group": "Pm-3m", "property": "surface energy and work function", "of": {"face": "(1 1 1)", "terminations": ["LaRh3, with B at 1.23 Å beneath it as cut", "B, with LaRh3 at 1.23 Å beneath it as cut"]}, "method": {"name": "r²SCAN on a slab", "program": "dft", "known_error": "In our r²SCAN tests on four faces of Fe and Ni, work functions were 0.25 to 1.0 eV too low, and Fe's mean surface energy matched measurement; other magnets' are untested."}, "notes": ["The slab was started in the crystal's magnetic order, and no other was tried at the face.", "The surface stress is rough: in our test on one face of a metal, it went from 0.8 to 1.9 N/m with the mesh and the thickness.", "The cut breaks 19.1 La–Rh (3.01 Å), 19.1 Rh–Rh (3.01 Å) and 9.6 Rh–B (2.13 Å) bonds per nm², for the two new faces together.", "The slab's two sides differ, so its energy and stress are their means, and any pair of numbers is in the order of the terminations.", "The slab is bare and stoichiometric. A learned potential (PET-OMat) chose its cut and starting positions, from which r²SCAN relaxed it, with its middle held. A reconstruction may have been missed, and no other thickness was tried."], "caution": "The crystal's structure or ground state is in some doubt; see the notes after the results.", "structure": {"cell": {"a": 4.258}, "sites": [["La", "1a", 0, 0, 0], ["Rh", "3c", 0, 0.5, 0.5], ["B", "1b", 0.5, 0.5, 0.5]], "relaxed_in": "r²SCAN", "starting_structure": "a measured one from the Crystallography Open Database", "slab": {"atoms": 25, "thickness_A": 12.3, "surface_cell": {"a": 6.02, "b": 6.02, "gamma": 60.0}}}, "values": {"mean_surface_energy_J_per_m2": 1.84, "work_function_eV": [3.71, 4.25], "mean_tensile_surface_stress_averaged_over_directions_N_per_m": 2.4, "outer_atoms_move_out_from_slab_middle_A": [{"Rh": -0.16, "La": 0.17}, {"B": -0.24}]}, "ground_state": {"method": "r²SCAN", "program": "dft", "energy_above_hull_meV_per_atom": 0, "magnetic_order": "ferromagnetic", "kind_of_order_is_decided_in_this_method": false}, "notes_on_the_results": {"notes": ["Another cut of this face gives 1.86 J/m².", "The remaining notes are on the crystal's structure and ground state.", "The magnetic order is undecided, since the lowest states are too close to rank with confidence. DFT often gives a metal weak moments that the real one lacks, so this one's may not be real."]}, "run_times": {"this_property": ["The learned potential PET-OMat, first guess at the structure, which DFT may not use (5 atoms): 13 s on 4 vCPUs (Intel Xeon).", "The learned potential PET-OMat, screening and relaxations of candidate slabs, 3 runs (at most 96 atoms): from 30 s (1 face) to 96 s (7 faces) on 16 vCPUs (AMD EPYC), summing to 2.8 min.", "r²SCAN relaxation in a fixed cell, 6 runs (spin-polarised, cell with vacuum): from 23 s (15 atoms, 81 k-points, 5 steps) to 3.4 min (50 atoms, 24 k-points, 5 steps) on 16 vCPUs (AMD EPYC), summing to 11 min.", "r²SCAN single point, 8 runs: from 20 s (10 atoms, 1,386 k-points) to 2.4 min (50 atoms, 54 k-points, spin-polarised, cell with vacuum) on 16 vCPUs (AMD EPYC), summing to 8.4 min.", "r²SCAN single point, 3 runs (5 atoms, spin-polarised): from 28 s (2,187 k-points) to 74 s (2,574 k-points) on 4 vCPUs (AMD EPYC), summing to 2.2 min.", "Together these used 6.0 vCPU-hours.", "These runs were for 5 cuts of its faces together."]}}